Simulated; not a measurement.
{"formula": "NbPd4Au2", "space_group": "P1", "property": "electric field gradients and quadrupole couplings", "method": {"name": "r²SCAN", "program": "our DFT code", "known_error": "These runs use's own PAW data, which differ from the ground state's."}, "notes": ["The gradients are for atoms at rest. Vzz is the tensor's principal value of largest size. A coupling is the size of eQVzz/h, for the isotope's tabulated quadrupole moment Q (Stone, IAEA, INDC(NDS)-0833, 2021). A site's number counts its element's sites in the structure's order.", "Spin–orbit coupling is left out, which can move the gradients at and beside Au. In our tests it moved some heavy elements' by next to nothing, and Bi's in Bi₂Se₃ by over half."], "caution": "Some of these results are doubtful; see the notes after them.", "structure": {"cell": {"a": 5.613, "b": 6.328, "c": 7.453, "alpha": 114.99, "beta": 100.21, "gamma": 102.97}, "sites": [["Nb", "1a", 0, 0, 0], ["Nb", "1a", 0.3698, 0.8658, 0.5733], ["Pd", "1a", 0.0877, 0.5953, 0.7115], ["Pd", "1a", 0.1544, 0.1447, 0.4242], ["Pd", "1a", 0.5102, 0.0078, 0.9925], ["Pd", "1a", 0.589, 0.6002, 0.7126], ["Pd", "1a", 0.662, 0.1561, 0.4416], ["Pd", "1a", 0.7365, 0.7352, 0.1349], ["Pd", "1a", 0.8772, 0.8763, 0.5779], ["Pd", "1a", 0.9541, 0.4451, 0.2865], ["Au", "1a", 0.2428, 0.739, 0.1479], ["Au", "1a", 0.3006, 0.3, 0.854], ["Au", "1a", 0.4517, 0.4359, 0.2902], ["Au", "1a", 0.8007, 0.2983, 0.8616]], "relaxed_in": "r²SCAN", "starting_structure": "a calculated one from the Alexandria database"}, "values": {"sites": {"Nb1": {"Vzz_1e21_V_per_m2": -3.54, "asymmetry": 0.84, "isotope": "93Nb", "quadrupole_coupling_size_MHz": 27.4, "highest_NQR_line_MHz": 4.29}, "Nb2": {"Vzz_1e21_V_per_m2": 3.04, "asymmetry": 0.91, "isotope": "93Nb", "quadrupole_coupling_size_MHz": 23.5, "highest_NQR_line_MHz": 3.64}, "Pd1": {"Vzz_1e21_V_per_m2": -5.54, "asymmetry": 0.76, "isotope": "105Pd", "quadrupole_coupling_size_MHz": 88.3, "highest_NQR_line_MHz": 24.3}, "Pd2": {"Vzz_1e21_V_per_m2": 5.8, "asymmetry": 0.28, "isotope": "105Pd", "quadrupole_coupling_size_MHz": 92.6, "highest_NQR_line_MHz": 27.4}, "Pd3": {"Vzz_1e21_V_per_m2": -7.94, "asymmetry": 0.88, "isotope": "105Pd", "quadrupole_coupling_size_MHz": 127, "highest_NQR_line_MHz": 34.1}, "Pd4": {"Vzz_1e21_V_per_m2": -6.39, "asymmetry": 0.59, "isotope": "105Pd", "quadrupole_coupling_size_MHz": 102, "highest_NQR_line_MHz": 28.9}, "Pd5": {"Vzz_1e21_V_per_m2": 5.74, "asymmetry": 0.32, "isotope": "105Pd", "quadrupole_coupling_size_MHz": 91.7, "highest_NQR_line_MHz": 27.0}, "Pd6": {"Vzz_1e21_V_per_m2": 10.3, "asymmetry": 0.29, "isotope": "105Pd", "quadrupole_coupling_size_MHz": 165, "highest_NQR_line_MHz": 48.6}, "Pd7": {"Vzz_1e21_V_per_m2": 8.17, "asymmetry": 0.87, "isotope": "105Pd", "quadrupole_coupling_size_MHz": 130, "highest_NQR_line_MHz": 35.2}, "Pd8": {"Vzz_1e21_V_per_m2": 6.16, "asymmetry": 0.58, "isotope": "105Pd", "quadrupole_coupling_size_MHz": 98.3, "highest_NQR_line_MHz": 27.9}, "Au1": {"Vzz_1e21_V_per_m2": 9.86, "asymmetry": 0.49, "Vzz_axis": "at 79° to its shortest bond (to Pd)", "isotope": "197Au", "quadrupole_coupling_size_MHz": 130, "highest_NQR_line_MHz": 67.7}, "Au2": {"Vzz_1e21_V_per_m2": 8.16, "asymmetry": 0.54, "Vzz_axis": "at 46° to its shortest bond (to Au)", "isotope": "197Au", "quadrupole_coupling_size_MHz": 108, "highest_NQR_line_MHz": 56.5}, "Au3": {"Vzz_1e21_V_per_m2": 4.0, "asymmetry": 0.12, "Vzz_axis": "at 72° to its shortest bond (to Pd)", "isotope": "197Au", "quadrupole_coupling_size_MHz": 52.9, "highest_NQR_line_MHz": 26.5}, "Au4": {"Vzz_1e21_V_per_m2": -9.8, "asymmetry": 0.5, "Vzz_axis": "at 37° to its shortest bond (to Pd)", "isotope": "197Au", "quadrupole_coupling_size_MHz": 130, "highest_NQR_line_MHz": 67.5}}}, "ground_state": {"method": "r²SCAN", "program": "our DFT code", "energy_above_hull_meV_per_atom": 50, "magnetic_order": "none"}, "notes_on_the_results": {"notes": ["By Löwdin's projections in our DFT code, Au1's d orbitals hold 9.63 electrons, and dxy + dx²−y² − (dxz + dyz)/2 − dz² is +0.08, with z along the axis of Vzz; Au2's d orbitals hold 9.64 electrons, and dxy + dx²−y² − (dxz + dyz)/2 − dz² is +0.03, with z along the axis of Vzz; Au4's d orbitals hold 9.65 electrons, and dxy + dx²−y² − (dxz + dyz)/2 − dz² is −0.04, with z along the axis of Vzz. These counts move charge from anions to cations, so they compare only between sites with like neighbours, and to about 0.03 electron. A positive imbalance makes Vzz more positive, but uneven p orbitals, which aren't counted, often outweigh it.", "The gradient at Pd1, Pd2, Pd3, Pd4, Pd5, Pd6, Pd7 and Pd8 is what is left of large parts that cancel. In our repeats of gradients over 0.3 × 10²¹ V/m² that passed our other checks, our DFT code's and VASP's sizes differed by over a quarter at 3 of 36 sites of Pd.", "The gradient at Au1, Au2, Au3 and Au4 is less sure than the known error says. Those of linear gold(I) were 11 to 38% too small, and those of square-planar gold(III) up to 1.9 mm/s off, most of all where the measured one is near zero.", "At Nb1, Nb2, Pd1, Pd2, Pd3, Pd4, Pd5, Pd6, Pd7 and Pd8, a coarser mesh of k-points may change the gradient by up to a quarter, or by 0.04 × 10²¹ V/m² where it is small.", "Where the asymmetry is near 1, Vzz's sign and axis say little."]}, "run_times": {"this_property": ["Our DFT code, r²SCAN single point with electric field gradients (14 atoms, 960 k-points): 3.6 min on 16 vCPUs (Intel Xeon).", "Our DFT code, r²SCAN single point with electric field gradients on a coarser k-mesh as a check (14 atoms, 432 k-points): 83 s on 16 vCPUs (Intel Xeon).", "Our DFT code, r²SCAN single point (14 atoms, 432 k-points): 1.7 min on 16 vCPUs (Intel Xeon).", "Together these used 1.8 vCPU-hours."]}}